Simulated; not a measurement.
{"formula": "RbKVSe2S", "space_group": "C2/m", "property": "effective masses", "method": {"name": "r²SCAN+rVV10 without spin–orbit coupling or phonons, as the bare bands' conductivity masses, averaged over each edge's carriers at 300 K", "program": "The DFT code and BoltzTraP2 26.3.1"}, "notes": ["A carrier's mass is the harmonic mean over directions.", "The distance to the next band is the least at one k-point, among the states within 0.1 eV of the edge.", "Values are capped at 50 mₑ. A heavier mass is only rough, and the interpolation's noise can make it far too light.", "Coordinates of k are in the reciprocal axes of the conventional cell."], "caution": "Some of these results are doubtful; see the notes after them.", "values": {"electron_mass_mₑ": 2.3, "electron_masses_by_direction_mₑ": {"at 15° from [101]": 1.3, "at 7° from [10−1]": 3.0, "along b": 4.8}, "electron_density_of_states_mass_mₑ": 2.3, "effective_density_of_conduction_states_at_300_K_per_cm3": 8.7e+19, "conduction_bottom_at": "Γ", "distance_to_the_next_conduction_band_eV": 0.48, "hole_mass_mₑ": 4.1, "hole_masses_by_direction_mₑ": {"along b": 1.4, "at 2° from c": 28, "at 2° from the normal to the bc plane": "over 50"}, "hole_density_of_states_mass_mₑ": 8.7, "effective_density_of_valence_states_at_300_K_per_cm3": 6.5e+20, "valence_top_at": "zone-boundary point k = (0.5, 0.5, −0.5)", "distance_to_the_next_valence_band_eV": 0.97}, "structure": {"cell": {"a": 13.487, "b": 6.935, "c": 9.78, "beta": 127.4}, "sites": [["Rb", "4i", 0.212, 0, 0.8233], ["K", "4i", 0.4159, 0, 0.6483], ["V", "4i", 0.1068, 0, 0.1656], ["Se", "4i", 0.1078, 0, 0.3986], ["Se", "4i", 0.3031, 0, 0.2393], ["S", "4g", 0, 0.2536, 0]], "relaxed_in": "r²SCAN+rVV10", "starting_structure": "a calculated one from the Open Quantum Materials Database"}, "ground_state": {"method": "r²SCAN+rVV10", "program": "dft", "energy_above_hull_meV_per_atom": 2, "magnetic_order": "none"}, "notes_on_the_results": {"notes": ["Holes, whose edge lies at the zone-boundary point k = (0.5, 0.5, −0.5): 1.44 mₑ along b, 27.6 at 2° from c and 180 at 2° from the normal to the bc plane, with a harmonic mean of 4.07. Their density-of-states mass, with all bands and valleys, is 8.71 mₑ. At the edge's own wavevector, the next band lies 1.12 eV lower. Among the states within 0.1 eV of the edge, that vertical distance falls to about 0.97 eV.", "The gap of these bands, 0.81 eV, is well under HSE06's with spin–orbit coupling, 1.95, so their edges may be other states than the real ones, or have other shapes.", "The remaining notes are on the crystal's structure and ground state.", "The crystal's relaxation began in space group P-1 with 12 atoms in the primitive cell, and ended within 0.03 Å of the higher symmetry of space group C2/m.", "At its size, the gap in r²SCAN+rVV10 is typically 20 to 40% too narrow, by our tests, and can be under half the real one."], "on_the_method": {"known_error": "We have no test on bands as narrow as its holes', whose masses depend strongly on the functional, and whose real carriers often hop as small polarons."}}, "run_times": {"this_property": ["r²SCAN+rVV10 single point with band energies, 5 runs (12 atoms, 80 k-points): from 10 s (bands at 96 k-points) to 46 s (bands at 320 k-points) on 16 vCPUs, summing to 2.5 min.", "BoltzTraP2, band interpolation and Boltzmann transport (12 atoms, 3 bands, 449 irreducible k-points): 6 s on 4 vCPUs (AMD EPYC).", "Together these used 40 vCPU-minutes."]}}